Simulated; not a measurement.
{"formula": "Zr2Ni", "space_group": "I4/mcm", "property": "plasma frequency and Fermi velocity", "method": {"name": "r²SCAN", "program": "The DFT code and BoltzTraP2 26.3.1", "known_error": "In our tests on 28 metals, its plasma frequencies missed the measured ones by 13% in the median and were mostly too high, most of all in the magnets Fe and FeSn, at 1.7 and 2.6 times the measured."}, "notes": ["BoltzTraP2 interpolated the bands from 1183 irreducible k-points. The sums over the Fermi surface are at 300 K, without spin–orbit coupling. The plasma frequency is Drude's, unscreened. All electrons are taken to have one mean free path λ, which isn't calculated. Correlations that make electrons heavier are left out."], "values": {"plasma_frequency_eV": 3.07, "rms_fermi_velocity_1e5_m_per_s": 2.61, "resistivity_times_mean_free_path_1e-16_ohm_m2": 15.2, "lowest_plasma_frequency_eV": 2.65, "highest_plasma_frequency_eV": 3.25, "resistivity_times_mean_free_path_along_best_axis_1e-16_ohm_m2": 14.2, "resistivity_times_mean_free_path_along_worst_axis_1e-16_ohm_m2": 17.5}, "structure": {"cell": {"a": 6.472, "c": 5.245}, "sites": [["Zr", "8h", 0.1644, 0.6644, 0], ["Ni", "4a", 0, 0, 0.25]], "relaxed_in": "r²SCAN", "starting_structure": "a measured one from the Crystallography Open Database"}, "ground_state": {"method": "r²SCAN", "program": "dft", "energy_above_hull_meV_per_atom": 0, "magnetic_order": "none"}, "notes_on_the_results": {"notes": ["The plasma frequency is 3.25 eV in the ab plane and 2.65 along c, with a root mean square of 3.07.", "The resistivity times λ is 14.2 × 10⁻¹⁶ Ω m² in the ab plane and 17.5 along c, with a harmonic mean of 15.2."]}, "run_times": {"this_property": ["r²SCAN single point with band energies, 2 runs (6 atoms, 8×8×8 k-mesh): 8 s (bands at 75 k-points) and 14 s (bands at 196 k-points) on 4 vCPUs (AMD EPYC).", "r²SCAN single point with band energies, 5 runs (6 atoms, 8×8×8 k-mesh): from 5 s (bands at 320 k-points) to 12 s (bands at 1,183 k-points) on 16 vCPUs (AMD EPYC), summing to 34 s.", "BoltzTraP2, band interpolation and Boltzmann transport, 4 runs (6 atoms, 7 bands): from 5 s (75 irreducible k-points) to 12 s (1,183 irreducible k-points) on 4 vCPUs (Intel Xeon), summing to 28 s.", "Together these used 12 vCPU-minutes."]}}